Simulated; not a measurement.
{"formula": "Zr2TiNiPd3As4", "space_group": "Pm", "property": "band gap", "method": {"name": "HSE06, without phonons or spin–orbit coupling", "program": "dft", "known_error": "In our tests HSE06 closed several narrow gaps, of up to 0.3 eV, and an optical one of 0.75 eV. A zero can also be false where the real crystal has a lower symmetry."}, "structure": {"cell": {"a": 6.51, "b": 3.875, "c": 7.544, "beta": 90.42}, "sites": [["Zr", "1a", 0, 0, 0], ["Zr", "1b", 0.4329, 0.5, 0.5051], ["Ti", "1a", 0.508, 0, 0.1292], ["Ni", "1b", 0.3354, 0.5, 0.8744], ["Pd", "1a", 0.1198, 0, 0.3812], ["Pd", "1a", 0.5961, 0, 0.7599], ["Pd", "1b", 0.8211, 0.5, 0.2613], ["As", "1a", 0.2042, 0, 0.7045], ["As", "1a", 0.7181, 0, 0.4417], ["As", "1b", 0.2347, 0.5, 0.1756], ["As", "1b", 0.7103, 0.5, 0.9424]], "relaxed_in": "r²SCAN", "starting_structure": "a calculated one from the Open Quantum Materials Database"}, "values": {"band_gap_eV": 0.0}, "ground_state": {"method": "r²SCAN", "program": "dft", "energy_above_hull_meV_per_atom": 26, "band_gap_eV": 0.0, "magnetic_order": "none"}, "notes_on_the_results": {"notes": ["The valence and conduction bands overlap, by at least 0.59 eV."]}, "run_times": {"this_property": ["HSE06 single point with band energies (11 atoms, 72 k-points, bands at 15 k-points): 33 s on 16 vCPUs (AMD EPYC)."]}}